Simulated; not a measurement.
{"formula": "La3IrAl3Sn2", "space_group": "P-62m", "property": "optical response and colour of a metal", "method": {"name": "r²SCAN", "program": "dft", "known_error": "In our tests on 21 metals, its reflectance near 633 nm missed the measured one by 4 percentage points in the median, but by 19 to 28 in copper, TiN and AuAl₂, and in an earlier test by 38 in VN."}, "notes": ["The spectrum is that of independent particles, without local fields or spin–orbit coupling. The free electrons' damping isn't calculated, but taken as 0.1 eV. The transitions between bands are smeared by 0.1 eV, and their lifetimes, which would smooth peaks and dips, are left out.", "A reflectance is a flat surface's at normal incidence, and the colour is that of its mirror reflection in daylight. They and ε are means over polarisations. The film is free-standing and has that mean ε, and the sunlight is AM1.5G. The sphere is far smaller than the wavelength, and a value for a range is a mean over photon energy. The dip is the lowest clear local minimum from 390 to 750 nm, and its place is only rough.", "r²SCAN misplaces the f levels of La, so the transitions from or to them are unreliable.", "The lowest plasmon is taken as the first energy at which ε₁ rises through zero with an ε₂ under 2, or under 5 if that zero is sharp. The strongest peak of energy loss can lie far higher. Over 8 eV ε₁ often grazes zero, so the plasmon can be many eV wide, and another zero could have counted. Its energy hasn't been tested against measurement."], "values": {"unscreened_plasma_energy_of_free_electrons_eV": 2.56, "least_unscreened_plasma_energy_over_polarisations_eV": 2.4, "polarisation_of_plasmon_and_onset": "along c", "lowest_plasmon_eV": 13.42, "interband_onset_eV": null, "reflectance_percent": {"450 nm": 49, "550 nm": 51, "633 nm": 49, "650 nm": 49}, "permittivity_at_633_nm": {"ε1": 9.7, "ε2": 21}, "dip_in_reflectance": {"wavelength_nm": 490, "reflectance_percent": 49}, "interband_ε2": {"0.5 eV": 9.5, "0.75 eV": 12, "1 eV": 19, "1.25 eV": 20, "1.5 eV": 27, "2 eV": 21, "3 eV": 19, "5 eV": 8.7}, "colour_CIELAB": {"L*": 76, "a*": -1, "b*": 0, "C*": 1}, "sunlight_absorbed_by_an_opaque_piece_percent": 50, "daylight_through_a_10_nm_film_percent": 21, "width_of_hyperbolic_range_eV": 0.0, "absorption_of_a_small_sphere_in_water_um2_per_um3": {"400 to 700 nm": 11, "700 to 1350 nm": 3.7}, "mean_interband_ε2_from_800_to_2500_nm": 17}, "structure": {"cell": {"a": 7.572, "c": 4.492}, "sites": [["La", "3f", 0.3941, 0, 0], ["Ir", "1a", 0, 0, 0], ["Al", "3g", 0.7906, 0, 0.5], ["Sn", "2d", "1/3", "2/3", 0.5]], "relaxed_in": "r²SCAN", "starting_structure": "a calculated one from the Alexandria database"}, "ground_state": {"method": "r²SCAN", "program": "dft", "energy_above_hull_meV_per_atom": 105, "magnetic_order": "none"}, "notes_on_the_results": {"notes": ["The free electrons' plasma energy is 2.56 eV (2.4 across c and 2.9 along c). The plasmon is given for light polarised along c, where the crystal conducts best. That polarisation's ε₁ first rises through zero at 0.54 eV, but with an ε₂ of 5.9 that is too damped to count as a plasmon. The lowest zero that is sharp, or has little loss, is the plasmon at 13.42 eV.", "Up to 8 eV, the mean ε₂ of the transitions between bands has a local peak of 29 at 1.6 eV. For light polarised along c, the ε₂ of the transitions between bands is already over 1 at 0.3 eV, the lowest energy that is looked at, so no onset is given. A clear window, in which it stays under 1 just above the plasmon, is looked for only where the plasmon lies under 5 eV.", "At 633 nm, depending on the polarisation, it reflects 51% across c and 44% along c, a contrast of 7 points.", "The absorption of a small sphere of it in water has no strong, clear peak between 0.5 and 5 eV, but rises to 61 μm² per μm³ by 5 eV. The sphere's plasmon needs ε₁ near −3.5 and a small ε₂.", "From 4.40 eV to 5.05 eV, ε₁ is negative for one polarisation and positive for another, and that is the widest of several such stretches. But to count as hyperbolic it has to be larger in size than ε₂ in both, and no such range is 0.05 eV wide. Within that stretch it comes nearest at 4.72 eV, where ε is −4.4 + 9.7i across c and 1.3 + 9.3i along c."]}, "run_times": {"this_property": ["r²SCAN single point with independent-particle optics (9 atoms, 360 k-points, 150 bands, k·p interpolation between the k-points): 1.7 min on 4 vCPUs (AMD EPYC)."]}}